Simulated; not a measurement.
{"formula": "Ti4C2AsSe", "space_group": "P-6m2", "property": "Bader charges", "method": {"name": "r²SCAN, with Bader's analysis of the density", "program": "our DFT code", "known_error": "In our tests on over 100 crystals, our DFT code's and VASP's mean charges of an element differed by 0.01 e in the median, and by about 0.3 e at most, in perchlorates, where our DFT code's match a calculation with all the electrons."}, "notes": ["A Bader charge is not an oxidation state: in a salt it's usually smaller, and in an alloy it also counts how the atoms share the space.", "Our own script averages the atoms' charges, and gives any maximum of the density on a bond between two like atoms of a non-metal or metalloid to those atoms.", "Electrons between the atoms, as in an electride, count as an atom's unless the density has a maximum there."], "values": {"mean_charges_e": {"Ti": 1.61, "C": -2.04, "As": -1.2, "Se": -1.17}, "mean_basin_volumes_Å3": {"Ti": 9.0, "C": 14.0, "As": 21.4, "Se": 21.3}}, "structure": {"cell": {"a": 3.237, "c": 11.759}, "sites": [["Ti", "2g", 0, 0, 0.3445], ["Ti", "2h", "1/3", "2/3", 0.1551], ["C", "2i", "2/3", "1/3", 0.2507], ["As", "1a", 0, 0, 0], ["Se", "1d", "1/3", "2/3", 0.5]], "relaxed_in": "r²SCAN", "starting_structure": "a calculated one from the Open Quantum Materials Database"}, "ground_state": {"method": "r²SCAN", "program": "our DFT code", "energy_above_hull_meV_per_atom": 9, "magnetic_order": "none"}, "run_times": {"this_property": ["Our DFT code, r²SCAN single point with Bader charges (8 atoms, 1,125 k-points): 33 s on 4 vCPUs (AMD EPYC)."]}}